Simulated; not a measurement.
{"formula": "HfP2O7", "space_group": "Pa-3", "property": "electronic permittivity and Born charges", "method": {"name": "HSE06 perturbation theory, with the ions held, on the structure from r²SCAN", "program": "dft", "known_error": "In our tests of HSE06 on 19 crystals without moments, the electronic permittivity was typically 2% from the measured one, and at worst 35% too low."}, "notes": ["The indices and the reflectance, at normal incidence, hold well below the gap and above the vibrations, and the polarisability is by Clausius and Mossotti's relation.", "Tensors have x along a and y in the plane of a and b, and a Born tensor is that of the atom at its site's listed position, with a row for each direction of the field. An element's sites are numbered in the structure's order.", "The values leave out spin–orbit coupling.", "The remaining notes are on the crystal's structure and ground state.", "The gap in r²SCAN is typically 20 to 30% too narrow, by our tests."], "caution": "Some of these results are doubtful; see the notes after them.", "structure": {"cell": {"a": 8.427}, "sites": [["Hf", "4a", 0, 0, 0], ["P", "8c", 0.3922, 0.3922, 0.3922], ["O", "4b", 0.5, 0.5, 0.5], ["O", "24d", 0.0572, 0.7228, 0.4205]], "relaxed_in": "r²SCAN", "starting_structure": "a calculated one from the Materials Cloud three-dimensional crystals database, as copied in the data set Massive Atomic Diversity"}, "values": {"electronic_permittivity": 2.56, "refractive_index": 1.6, "principal_refractive_indices": [1.601, 1.601, 1.601], "birefringence": 0.0, "reflectance_below_the_gap": 0.053, "electronic_polarisability_Å3_per_formula_unit": 12.2, "electronic_permittivity_tensor": [[2.56, 0, 0], [0, 2.56, 0], [0, 0, 2.56]], "born_charges_e": [{"site": "Hf", "mean": 5.65, "tensor": [[5.65, 0.08, -0.23], [-0.23, 5.65, 0.08], [0.08, -0.23, 5.65]]}, {"site": "P", "mean": 4.35, "tensor": [[4.35, 0.04, -0.18], [-0.18, 4.35, 0.04], [0.04, -0.18, 4.35]]}, {"site": "O1", "mean": -2.04, "tensor": [[-2.04, -1.05, -1.01], [-1.01, -2.04, -1.05], [-1.05, -1.01, -2.04]]}, {"site": "O2", "mean": -2.05, "tensor": [[-1.27, -0.67, 0.16], [-0.74, -3.61, 0.71], [0.16, 0.68, -1.28]]}]}, "ground_state": {"method": "r²SCAN", "program": "dft", "energy_above_hull_meV_per_atom": 18, "magnetic_order": "none"}, "notes_on_the_results": {"notes": ["The structure's stability wasn't tested in HSE06. In r²SCAN a vibration at Γ is imaginary, at 43i cm⁻¹.", "The remaining notes are on the crystal's structure and ground state.", "The crystal lies 18 meV per atom above another structure of this formula, one from the Materials Project in space group P2_1/c."]}, "run_times": {"this_property": ["HSE06 single point (40 atoms, 4 k-points): 13 s on 16 vCPUs (AMD EPYC).", "HSE06 DFPT permittivity and Born charges with their ground state (40 atoms, 4 k-points, further k-points of its own for the field's response): 77 s on 16 vCPUs (AMD EPYC).", "Together these used 24 vCPU-minutes."]}}